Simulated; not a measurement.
{"material": "amorphous Zn₃₄Al₂₆Sn₂₃In₁₇ oxide", "family": "amorphous oxide semiconductors", "design": {"base": "Zn", "second": "Sn", "second_percent": 23, "third": "In", "third_percent": 17, "fourth": "Al", "fourth_percent": 26}, "nominal_atomic_percent": {"Al": 10.63, "In": 6.95, "O": 59.1, "Sn": 9.41, "Zn": 13.91}, "method": "One cell of this glass, which learned potentials quenched from the melt and DFT then relaxed. One cell's values scatter about the glass's. Springs kept the hot anions from pairing. So fast a quench leaves more disorder than a real glass has, and the composition may really crystallise or unmix. VASP then calculated the cells in r²SCAN+rVV10 at one k-point, without spin. A cell counts as relaxed if no force is over 0.15 eV/Å. A learned potential proposes how the ions follow a strain or a field, and directions in which it slides are pinned. That can leave one cell's modulus a fifth too high. The moduli are Voigt's averages, an upper bound. Neighbours are counted within 1.32 times the cation's usual distance to its three nearest anions, and their means are over the cations. The mean bond length averages each kind of bond's median. The formation energy is from the elements' crystals and molecules, whose runs had their own cutoff and k-meshes, with no correction. The electrons' responses are plain r²SCAN's. The spectrum is of independent electrons on a finer mesh, with the empty bands raised by HSE06's shift. Tauc's line is fitted where α is 30,000 to 200,000 per cm, and no gap is given where it ends well below the cells' lowest transitions. The index is at 633 nm, from ε∞ in a finite field, with that spectrum's dispersion.", "check_against_measurements": {"summary": "Against measurements on dense films and bulk glasses of oxides and oxynitrides, this method's mean error, and its root-mean-square error in a change, were: density 1% low and 5% (45 cases); Young's modulus 18% low and 21% (29 cases); index 1% high and 3% (34 cases); dielectric constant κ 3% low and 37% (76 cases); Tauc gap 13% low and 23% (31 cases, and 1 with no value). Over amorphous materials of all sorts, they were 1% high and 2% for 50 bond lengths, and 1% high and 13% for 53 coordination numbers. No formation energy or thermal conductivity was compared.", "properties": {"density": {"bar": "met", "least_change_taken_as_resolved": "12%"}, "Young's modulus": {"bar": "missed, with an error in a change of 21% (23% among films), against a bar of 11% and 64% for predicting no change", "least_change_taken_as_resolved": "26%"}, "refractive index": {"bar": "missed, with an error in a change of 4.1% among films, against a bar of 3.5% and 19% for predicting no change", "least_change_taken_as_resolved": "7%"}, "dielectric constant κ": {"bar": "missed, with an error in a change of 37% (45% among films), against a bar of 15% and 90% for predicting no change", "least_change_taken_as_resolved": "57%"}, "mean bond length": {"bar": "missed, with an error in a change of 2.7% among films, against a bar of 2% and 22% for predicting no change", "least_change_taken_as_resolved": "4%"}, "mean coordination number": {"bar": "missed, with an error in a change of 13% (15% among films), against a bar of 10% and 69% for predicting no change", "least_change_taken_as_resolved": "17%"}}}, "atoms_in_the_cell": {"Al": 10, "In": 6, "O": 58, "Sn": 10, "Zn": 14}, "density_g_per_cm3": 5.27, "youngs_modulus_gpa": 100.155, "mean_coordination": 4.725, "mean_bond_length_angstrom": 1.984, "formation_energy_ev_per_atom": -2.04, "bulk_modulus_gpa": 91.641, "shear_modulus_gpa": 37.999, "failures": [], "structure_from_the_learned_potential": {"cubic_cell_side_angstrom": 10.791, "positions_angstrom": {"Al": [[4.919, 10.458, 4.81], [0.106, 5.259, 7.872], [4.765, 7.989, 1.109], [4.432, 0.332, 1.843], [2.662, 5.955, 2.327], [2.875, 1.616, 5.451], [1.979, 4.863, 10.492], [1.118, 6.862, 5.062], [8.196, 0.396, 8.77], [8.827, 2.845, 6.817]], "In": [[3.908, 7.178, 6.184], [8.169, 7.98, 1.27], [6.769, 8.771, 6.337], [1.914, 2.634, 2.203], [6.778, 2.012, 3.959], [8.86, 7.903, 8.662]], "O": [[6.801, 0.373, 10.074], [0.496, 9.978, 7.513], [3.72, 4.744, 10.156], [10.333, 6.612, 8.759], [1.66, 9.041, 10.188], [10.482, 7.772, 4.641], [0.651, 5.567, 6.204], [8.737, 1.801, 10.003], [4.66, 7.655, 10.16], [0.693, 1.47, 8.986], [4.836, 9.738, 0.791], [8.05, 5.337, 5.641], [6.529, 5.148, 9.35], [1.174, 3.414, 0.372], [9.123, 1.171, 7.411], [5.631, 3.463, 4.733], [6.625, 0.045, 4.782], [1.635, 0.367, 5.335], [9.435, 4.38, 0.246], [5.995, 1.077, 2.224], [8.451, 2.187, 2.501], [8.32, 10.25, 1.796], [0.057, 3.724, 3.249], [2.655, 2.95, 4.346], [6.457, 3.018, 0.295], [0.628, 1.15, 2.929], [2.227, 8.132, 5.454], [4.914, 5.919, 4.793], [10.094, 8.518, 0.963], [3.861, 10.588, 3.431], [1.646, 6.131, 0.877], [8.757, 8.16, 6.562], [4.376, 0.866, 5.93], [8.408, 2.553, 5.088], [4.521, 4.672, 7.335], [0.007, 0.555, 0.527], [3.149, 6.882, 8.079], [1.325, 9.151, 2.536], [7.324, 8.075, 10.07], [1.826, 5.835, 3.853], [9.245, 9.859, 9.301], [8.853, 6.298, 2.658], [4.246, 9.867, 8.503], [7.354, 8.166, 4.267], [9.681, 10.559, 4.233], [10.745, 2.623, 5.801], [1.407, 4.541, 8.851], [3.374, 4.347, 2.123], [4.463, 2.333, 9.069], [7.139, 3.313, 7.269], [5.883, 6.947, 7.225], [6.954, 10.022, 7.948], [3.74, 7.328, 2.33], [6.27, 7.5, 1.845], [4.961, 8.766, 5.239], [3.464, 1.632, 1.215], [2.412, 2.134, 7.084], [9.814, 3.806, 8.064]], "Sn": [[0.317, 10.35, 9.655], [10.495, 10.236, 2.144], [10.406, 2.946, 9.917], [4.82, 6.022, 8.924], [5.834, 9.46, 9.655], [8.763, 6.815, 4.614], [9.947, 1.989, 3.959], [6.19, 4.795, 6.177], [0.58, 1.127, 6.985], [7.546, 1.337, 0.898]], "Zn": [[2.907, 8.544, 8.922], [2.169, 9.662, 4.154], [6.189, 3.159, 8.916], [10.257, 9.355, 5.89], [9.874, 4.803, 2.049], [5.534, 7.361, 3.635], [4.439, 3.013, 0.257], [4.184, 0.881, 7.889], [7.623, 4.532, 10.71], [1.151, 7.971, 0.954], [3.095, 3.561, 8.217], [4.133, 4.235, 3.883], [7.876, 9.989, 3.657], [1.121, 4.13, 4.91]]}}, "structure_relaxed_by_dft": {"cubic_cell_side_angstrom": 10.792, "positions_angstrom": {"Al": [[4.927, 10.461, 4.816], [0.108, 5.255, 7.873], [4.751, 8.004, 1.106], [4.434, 0.335, 1.846], [2.656, 5.956, 2.33], [2.874, 1.615, 5.457], [1.983, 4.862, 10.486], [1.112, 6.873, 5.059], [8.192, 0.39, 8.762], [8.834, 2.84, 6.814]], "In": [[3.908, 7.193, 6.185], [8.158, 7.986, 1.265], [6.78, 8.764, 6.34], [1.914, 2.639, 2.205], [6.781, 2.013, 3.963], [8.842, 7.884, 8.662]], "O": [[6.807, 0.361, 10.076], [0.501, 9.973, 7.513], [3.726, 4.754, 10.165], [10.33, 6.604, 8.768], [1.659, 9.049, 10.202], [10.482, 7.779, 4.611], [0.623, 5.581, 6.199], [8.736, 1.789, 9.993], [4.648, 7.662, 10.159], [0.688, 1.464, 8.988], [4.831, 9.75, 0.787], [8.052, 5.339, 5.641], [6.532, 5.159, 9.369], [1.178, 3.412, 0.367], [9.125, 1.164, 7.408], [5.636, 3.466, 4.736], [6.632, 0.049, 4.79], [1.631, 0.368, 5.336], [9.442, 4.38, 0.245], [5.999, 1.08, 2.225], [8.463, 2.193, 2.49], [8.317, 10.251, 1.796], [0.065, 3.727, 3.251], [2.653, 2.947, 4.349], [6.465, 3.014, 0.286], [0.631, 1.151, 2.92], [2.221, 8.14, 5.459], [4.912, 5.927, 4.801], [10.086, 8.513, 0.966], [3.872, 10.582, 3.434], [1.633, 6.121, 0.881], [8.769, 8.158, 6.564], [4.377, 0.869, 5.93], [8.406, 2.56, 5.084], [4.535, 4.665, 7.345], [10.784, 0.55, 0.52], [3.152, 6.875, 8.072], [1.328, 9.161, 2.525], [7.311, 8.076, 10.07], [1.833, 5.839, 3.862], [9.238, 9.845, 9.289], [8.845, 6.297, 2.645], [4.235, 9.862, 8.502], [7.36, 8.161, 4.273], [9.687, 10.555, 4.234], [10.736, 2.622, 5.805], [1.419, 4.547, 8.841], [3.372, 4.353, 2.126], [4.471, 2.329, 9.072], [7.151, 3.321, 7.274], [5.898, 6.946, 7.235], [6.947, 10.03, 7.94], [3.728, 7.331, 2.323], [6.262, 7.523, 1.843], [4.966, 8.771, 5.252], [3.469, 1.64, 1.225], [2.41, 2.124, 7.093], [9.831, 3.791, 8.061]], "Sn": [[0.306, 10.339, 9.648], [10.491, 10.24, 2.145], [10.404, 2.937, 9.922], [4.825, 6.027, 8.927], [5.826, 9.463, 9.649], [8.772, 6.808, 4.606], [9.949, 1.994, 3.951], [6.195, 4.796, 6.179], [0.578, 1.126, 6.989], [7.551, 1.335, 0.893]], "Zn": [[2.902, 8.528, 8.938], [2.172, 9.659, 4.15], [6.202, 3.157, 8.927], [10.255, 9.358, 5.887], [9.9, 4.816, 2.04], [5.537, 7.359, 3.631], [4.446, 3.021, 0.258], [4.172, 0.88, 7.892], [7.626, 4.548, 10.73], [1.14, 7.961, 0.962], [3.103, 3.558, 8.214], [4.135, 4.239, 3.891], [7.874, 9.981, 3.662], [1.115, 4.133, 4.917]]}}, "run_times": ["melt and quench on the learned potential PET-MAD-S 1.6 (with VASP's single points, to correct its pressure), 6 runs (98 to 103 atoms): 1,954 to 6,066 s each on 16 vCPUs (AMD EPYC, Intel Xeon).", "r²SCAN+rVV10 relaxation in VASP, 6 runs (98 to 103 atoms): 639 to 2,096 s each on 16 vCPUs (AMD EPYC, Intel Xeon).", "r²SCAN response to a field in VASP, 4 runs (100 to 103 atoms): 1,338 to 3,093 s each on 16 vCPUs (AMD EPYC, Intel Xeon).", "r²SCAN+rVV10 force constants in VASP, 4 runs (100 to 103 atoms): 1,328 to 1,548 s each on 16 vCPUs (AMD EPYC, Intel Xeon).", "r²SCAN+rVV10 elastic constants in VASP, 6 runs (98 to 103 atoms): 2,351 to 4,257 s each on 16 vCPUs (AMD EPYC, Intel Xeon).", "HSE06 levels in VASP, 4 runs (100 to 103 atoms): 225 to 527 s each on 16 vCPUs (AMD EPYC, Intel Xeon).", "r²SCAN optical spectrum in VASP, 4 runs (100 to 103 atoms): 991 to 2,283 s each on 16 vCPUs (AMD EPYC, Intel Xeon)."]}